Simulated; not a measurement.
{"formula": "Na3TbY2Te6", "space_group": "C2/m", "property": "relaxed structure and formation energy", "method": {"name": "r²SCAN+rVV10", "program": "our DFT code"}, "notes": ["A learned potential took the relaxation's first steps, and DFT finished it. No distortion of lower symmetry was looked for, except any that an order of spins or orbitals brings, so the crystal may be unstable against one.", "The values with spin–orbit coupling rest on a further run, with no atom moved. All the others leave it out. In our tests on six compounds, our DFT code and VASP differed by 0.01 eV per atom on average in the coupling's effect on the formation energy.", "The hull is built from a list of measured and predicted phases of these elements, in the same method. Most of those were relaxed by a learned potential and then loosely by DFT, which in a few left the potential's cell as it was.", "A label such as Na1 counts that element's sites, in the structure's order.", "The formation energy is relative to bcc Na, hcp Tb (taken without spin, though weak 5d moments would lower that metal by about 20 meV per atom in r²SCAN with 4f frozen), hcp Y (ferromagnetic in r²SCAN+rVV10, unlike the real metal; the moments lower that metal by about 40 meV per Y atom) and trigonal Te.", "Our list of phases has no other structure of this formula, so none was compared.", "Tb is calculated as trivalent, with its 4f electrons held in the core, so their moment and levels are left out. Its PAW file is pslibrary's, regenerated with an added f projector that was set by agreement with VASP.", "Holding 4f in the core leaves false steps in formation energy from one lanthanide to the next. The energy above the hull mostly cancels these steps. A frozen 4f shell overstates the lanthanides' contraction. In our r²SCAN tests against measured cells, insulators' volumes were typically 2% too large with Pr or Nd and 1 to 2% too small with Dy to Tm, against 0.5% too large with Y, La or Lu.", "The gap in r²SCAN+rVV10 is typically 20 to 30% too narrow, by our tests.", "With spin–orbit coupling a gap in r²SCAN+rVV10 is usually too narrow, so it needn't be nearer the real one than the gap without.", "Its values with spin–orbit coupling are our DFT code's without it, plus the changes that VASP finds in r²SCAN, since our DFT code can't add it with our PAW files that hold 4f electrons in the core."], "values": {"formation_energy_eV_per_atom": -1.576, "energy_above_hull_meV_per_atom": 0, "band_gap_eV": 1.46, "gap_is_direct": false, "least_direct_gap_eV": 2.07, "density_g_per_cm3": 5.21, "volume_Å3_per_atom": 31.13, "magnetic_order_without_4f_moments": "none", "formation_energy_with_spin_orbit_eV_per_atom": -1.563, "band_gap_with_spin_orbit_eV": 1.16, "least_direct_gap_with_spin_orbit_eV": 1.94, "dimensions_of_bonding": 3, "is_polar": false, "nearest_neighbours_Å": {"Y–Te": 3.08, "Tb–Te": 3.09, "Na–Te": 3.21}, "neighbours": {"Na1": "6 Te at 3.21 Å [NaTe₆ octahedron, angles 86 to 94°]", "Na2": "6 Te at 3.21 Å [NaTe₆ octahedron, angles 86 to 94°]", "Tb": "6 Te at 3.09 Å [TbTe₆ octahedron]", "Y": "6 Te (4 at 3.08 and 2 at 3.09 Å) [YTe₆ octahedron]", "Te1": "2 Y at 3.09 Å, 1 Tb at 3.09 Å and 3 Na at 3.21 Å", "Te2": "2 Y at 3.08 Å, 1 Tb at 3.09 Å and 3 Na at 3.21 Å"}, "lowest_mixture_of_other_formulas": [{"formula": "NaYTe2", "space_group": "R-3m", "share_of_atoms": 0.667, "formation_energy_eV_per_atom": -1.577, "structure_is_by_analogy": true}, {"formula": "NaTbTe2", "space_group": "R-3m", "share_of_atoms": 0.333, "formation_energy_eV_per_atom": -1.575, "structure_is_by_analogy": true}], "energy_above_that_mixture_meV_per_atom": 0}, "structure": {"cell": {"a": 7.62, "b": 13.196, "c": 7.851, "beta": 108.87}, "sites": [["Na", "2a", 0, 0, 0], ["Na", "4g", 0, 0.3334, 0], ["Tb", "2d", 0, 0.5, 0.5], ["Y", "4h", 0, 0.1667, 0.5], ["Te", "4i", 0.2449, 0, 0.736], ["Te", "8j", 0.2456, 0.3331, 0.736]], "relaxed_in": "r²SCAN+rVV10", "before_relaxation": {"source": "a calculated one from the Alexandria database", "space_group": "C2/m", "cell": {"a": 7.679, "b": 13.302, "c": 7.99, "beta": 108.69}, "sites": [["Na", "2a", 0, 0, 0], ["Na", "4g", 0, 0.3334, 0], ["Tb", "2d", 0, 0.5, 0.5], ["Y", "4h", 0, 0.1667, 0.5], ["Te", "4i", 0.2435, 0, 0.7326], ["Te", "8j", 0.2445, 0.333, 0.7326]]}}, "notes_on_the_results": {"notes": ["Through its 6 Te, each Na shares edges with 6 Na, 2 Tb and 4 Y, and corners with 2 Tb and 4 Y. Through its 6 Te, Tb shares edges with 6 Na and 6 Y, and corners with 6 Na. Through its 6 Te, Y shares edges with 6 Na, 3 Tb and 3 Y, and corners with 6 Na.", "No moments survive from a start with parallel spins.", "The band gap is indirect, from Γ to the zone-boundary point k = (0, 1, 0). The least direct gap lies at a point near k = (0.01, 0.8, 0). Here k is in the reciprocal axes of the conventional cell.", "In VASP's r²SCAN, the gap with spin–orbit coupling is 1.20 eV, against 1.49 eV without it. Its band edges weren't searched for again with spin–orbit coupling, so its gap with that may be too wide."], "on_the_method": {"known_error": "On compounds with a large volume per atom in our tests, it missed measured formation enthalpies by 0.06 eV per atom and volumes by 1.7% on average. Its competing phases and elements may have used any of our builds. Put on one zero, their energies agreed within 0.13 meV per atom in nine of ten, but about one magnetic run in fifty ended in another state."}}, "run_times": {"relaxation_and_ground_state": ["The learned potential PET-OMat, first guess at the structure, which DFT may not use (12 atoms): 12 s on 4 vCPUs (AMD EPYC).", "Our DFT code, r²SCAN+rVV10 single point (12 atoms, 3×3×3 k-mesh, spin-polarised): 38 s on 4 vCPUs (Intel Xeon).", "Our DFT code, r²SCAN+rVV10 single point (12 atoms, 96 k-points): 13 s on 16 vCPUs (Intel Xeon).", "Our DFT code, r²SCAN+rVV10 relaxation (12 atoms, 3×3×3 k-mesh, 5 steps): 11 s on 16 vCPUs (Intel Xeon).", "Our DFT code, r²SCAN+rVV10 single point with band energies, 3 runs (12 atoms, 3×3×3 k-mesh): from 8 s (bands at 48 k-points) to 14 s (bands at 72 k-points) on 16 vCPUs (Intel Xeon), summing to 31 s."]}}